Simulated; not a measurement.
{"formula": "MgSiSe3", "space_group": "P2_1/c", "property": "electric field gradients and quadrupole couplings", "method": {"name": "r²SCAN+rVV10", "program": "dft", "known_error": "In our tests on 74 crystals, 83 quadrupole couplings of various elements lay typically 10% from the measured ones, and within 25% four times in five, though small ones can be far off."}, "notes": ["The gradients are for atoms at rest. Vzz is the tensor's principal value of largest size. A coupling is the size of eQVzz/h, for the isotope's tabulated quadrupole moment Q (Stone, IAEA, INDC(NDS)-0833, 2021). A site's number counts its element's sites in the structure's order.", "The remaining notes are on the crystal's structure and ground state.", "The gap in r²SCAN+rVV10 is typically 20 to 30% too narrow, by our tests."], "caution": "Some of these results are doubtful; see the notes after them.", "structure": {"cell": {"a": 6.73, "b": 6.97, "c": 11.86, "beta": 113.36}, "sites": [["Mg", "4e", 0.2513, 0.152, 0.2311], ["Si", "4e", 0.1336, 0.6069, 0.1225], ["Se", "4e", 0.1204, -0.0046, 0.7979], ["Se", "4e", 0.2184, 0.1546, 0.5248], ["Se", "4e", 0.3786, 0.6652, 0.6407]], "relaxed_in": "r²SCAN+rVV10", "starting_structure": "a calculated one from the Alexandria database"}, "values": {"sites": {"Mg": {"Vzz_1e21_V_per_m2": 1.65, "asymmetry": 0.89, "Vzz_axis": "at 87° to its shortest bond (to Se)", "isotope": "25Mg", "quadrupole_coupling_size_MHz": 7.92, "highest_NQR_line_MHz": 2.13}, "Si": {"Vzz_1e21_V_per_m2": -2.9, "asymmetry": 0.94}, "Se1": {"Vzz_1e21_V_per_m2": 28.3, "asymmetry": 0.54}, "Se2": {"Vzz_1e21_V_per_m2": -26.0, "asymmetry": 0.51}, "Se3": {"Vzz_1e21_V_per_m2": 27.6, "asymmetry": 0.55}}}, "ground_state": {"method": "r²SCAN+rVV10", "program": "dft", "energy_above_hull_meV_per_atom": 94, "magnetic_order": "none"}, "notes_on_the_results": {"notes": ["Where the asymmetry is near 1, Vzz's sign and axis say little."]}, "run_times": {"this_property": ["r²SCAN+rVV10 single point with electric field gradients (20 atoms, 90 k-points): 18 s on 16 vCPUs (AMD EPYC)."]}}